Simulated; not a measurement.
{"formula": "YScPt4In2", "space_group": "P-6m2", "property": "relaxed structure and formation energy", "method": {"name": "r²SCAN", "program": "our DFT code", "known_error": "On alloys and other crystals with few anions or none in our tests, it missed measured formation enthalpies by 0.05 eV per atom and volumes by 1.5% on average. Its competing phases and elements may have used any of our builds. Put on one zero, their energies agreed within 0.13 meV per atom in nine of ten, but about one magnetic run in fifty ended in another state."}, "notes": ["A learned potential took the relaxation's first steps, and DFT finished it. No distortion of lower symmetry was looked for, except any that an order of spins or orbitals brings, so the crystal may be unstable against one.", "The values with spin–orbit coupling rest on a further run, with no atom moved. All the others leave it out. In our tests on six compounds, our DFT code and VASP differed by 0.01 eV per atom on average in the coupling's effect on the formation energy.", "The hull is built from a list of measured and predicted phases of these elements, in the same method. Most of those were relaxed by a learned potential and then loosely by DFT, which in a few left the potential's cell as it was.", "In our tests the cohesive energies of 22 transition metals missed by 0.4 eV per atom on average, and a compound carries its elements' errors in proportion.", "The states at the Fermi level are averaged over about 0.1 eV.", "A label such as Pt1 counts that element's sites, in the structure's order.", "Our list of phases has no other structure of this formula, so none was compared."], "values": {"formation_energy_eV_per_atom": -1.028, "energy_above_hull_meV_per_atom": 22, "cohesive_energy_eV_per_atom": 5.49, "band_gap_eV": 0.0, "states_at_fermi_level_per_eV_per_atom": 0.56, "unenhanced_sommerfeld_coefficient_mJ_per_K2_per_mol_of_atoms": 1.31, "density_g_per_cm3": 12.22, "volume_Å3_per_atom": 19.43, "magnetic_order": "none", "formation_energy_with_spin_orbit_eV_per_atom": -0.999, "band_gap_with_spin_orbit_eV": 0.0, "states_at_fermi_level_with_spin_orbit_per_eV_per_atom": 0.53, "dimensions_of_bonding": 3, "is_polar": false, "nearest_neighbours_Å": {"Pt–Pt": 2.71, "Pt–In": 2.72, "Sc–Pt": 2.94, "Y–Pt": 2.98}, "neighbours": {"Y": "8 Pt (6 at 2.98 and 2 at 3.05 Å) and 6 In at 3.46 Å", "Sc": "8 Pt (6 at 2.94 and 2 at 2.96 Å) and 6 In at 3.36 Å", "Pt1": "4 Pt (1 at 2.71 and 3 at 3.06 Å), 3 In at 2.72 Å, 3 Sc at 2.94 Å and 1 Y at 3.05 Å", "Pt2": "3 In at 2.73 Å, 4 Pt (1 at 2.90 and 3 at 3.06 Å), 1 Sc at 2.96 Å and 3 Y at 2.98 Å", "In": "6 Pt (3 at 2.72 and 3 at 2.73 Å), 3 Sc at 3.36 Å and 3 Y at 3.46 Å"}, "lowest_mixture_of_other_formulas": [{"formula": "ScPt2", "space_group": "I4_1/amd", "share_of_atoms": 0.375, "formation_energy_eV_per_atom": -1.218, "structure_is_from": "Alexandria"}, {"formula": "YPt2In", "space_group": "P6_3/mmc", "share_of_atoms": 0.25, "formation_energy_eV_per_atom": -1.073, "structure_is_from": "the Materials Project"}, {"formula": "PtIn2", "space_group": "Fm-3m", "share_of_atoms": 0.188, "formation_energy_eV_per_atom": -0.608, "structure_is_from": "the Materials Project"}, {"formula": "YPtIn", "space_group": "P-62m", "share_of_atoms": 0.188, "formation_energy_eV_per_atom": -1.126, "structure_is_from": "the Materials Project"}], "energy_above_that_mixture_meV_per_atom": 22}, "structure": {"cell": {"a": 4.512, "c": 8.817}, "sites": [["Y", "1a", 0, 0, 0], ["Sc", "1d", "1/3", "2/3", 0.5], ["Pt", "2g", 0, 0, 0.3465], ["Pt", "2h", "1/3", "2/3", 0.1646], ["In", "2i", "2/3", "1/3", 0.2585]], "relaxed_in": "r²SCAN", "before_relaxation": {"source": "a calculated one from the Open Quantum Materials Database", "space_group": "P-6m2", "cell": {"a": 4.544, "c": 8.84}, "sites": [["Y", "1a", 0, 0, 0], ["Sc", "1d", "1/3", "2/3", 0.5], ["Pt", "2g", 0, 0, 0.3463], ["Pt", "2h", "1/3", "2/3", 0.1638], ["In", "2i", "2/3", "1/3", 0.2583]]}}, "notes_on_the_results": {"notes": ["The formation energy is relative to hcp Y (ferromagnetic in r²SCAN, unlike the real metal; the moments lower that metal by about 40 meV per Y atom), hcp Sc (ferromagnetic in r²SCAN, unlike the real metal; the moments lower that metal by about 40 meV per Sc atom), fcc Pt and tetragonal In.", "No lower state came from starting with parallel spins."]}, "run_times": {"relaxation_and_ground_state": ["The learned potential PET-MAD, first guess at the structure, which DFT may not use (8 atoms): 14 s on 4 vCPUs (AMD EPYC).", "Our DFT code, r²SCAN single point, 5 runs (8 atoms): from 9 s (256 k-points, light settings) to 19 s (726 k-points) on 4 vCPUs, summing to 75 s.", "Our DFT code, r²SCAN relaxation (8 atoms, 320 k-points, 5 steps): 19 s on 4 vCPUs (AMD EPYC).", "Our DFT code, r²SCAN single point with band energies (8 atoms, 405 k-points, bands at 147 k-points): 52 s on 4 vCPUs (Intel Xeon).", "Our DFT code, r²SCAN single point with density of states (8 atoms, 196 k-points, 1,568-point k-mesh for the density of states): 21 s on 4 vCPUs (AMD EPYC).", "Our DFT code, r²SCAN+SOC single point with density of states (8 atoms, 196 k-points, 1,568-point k-mesh for the density of states): 22 s on 16 vCPUs (AMD EPYC).", "Together these used 18 vCPU-minutes."]}}